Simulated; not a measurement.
{"formula": "TiHTeI", "space_group": "R3m", "property": "one free layer's structure and bands, and the energy to peel it off the crystal", "method": {"name": "r²SCAN+rVV10", "program": "dft", "known_error": "In our tests its exfoliation energies lay within the wide scatter of measurements for three crystals and 35% under the one measurement for a fourth, the gaps of 11 monolayers were on average a fifth narrower than tunnelling spectra give on a substrate (which itself narrows them), and the ionisation energies of three dichalcogenides were within 0.15 eV of the usual values on a substrate, so that with the narrow gaps their affinities came out 0.4 to 0.6 eV too large, while wide-gap BN's ionisation energy was 1.5 eV too small."}, "notes": ["A layer's two faces differ, and the crystal's layers all point one way, so the free layer's energy includes that of the field across it, which the crystal lacks.", "The layer is polar, so its ionisation energies and affinities are for its lower face and then its upper one, by the heights in its structure.", "The layer's values leave out spin–orbit coupling, which can narrow a gap by several tenths of an eV, and move its edges, where they have Te or I states.", "The shortest contact between the crystal's layers is Te–I.", "The layer was relaxed with about 14 Å of vacuum between its images, keeping its symmetry, and wasn't tested for distortions or unstable vibrations. Its cell is converged to about 0.3% by its stress, with any steps made between relaxations in fixed cells.", "The space group and the ground state are the bulk crystal's, as are the sizes of the errors in the later notes, though their warnings about the method hold for the layer too.", "The remaining notes are on the crystal's structure and ground state.", "Without spin–orbit coupling, a narrow gap in r²SCAN+rVV10 of a compound of Sb, Te, Hg or Tl can be too wide as well as too narrow.", "With spin–orbit coupling a gap in r²SCAN+rVV10 is usually too narrow, so it needn't be nearer the real one than the gap without."], "caution": "Some of these results are doubtful; see the notes after them.", "values": {"exfoliation_energy_meV_per_Å2": 21.6, "exfoliation_energy_meV_per_atom": 61, "layer_band_gap_eV": 1.4, "layer_gap_is_direct": false, "layer_least_direct_gap_eV": 1.62, "layer_valence_top_at": "a point 0.2 of the way from Γ to K", "layer_conduction_bottom_at": "a point 0.5 of the way from Γ to K", "layer_ionisation_energy_eV": [5.64, 4.66], "layer_electron_affinity_eV": [4.24, 3.26], "layer_step_in_vacuum_level_eV": 0.98, "layer_magnetic_order": "none", "layer_thickness_between_outermost_nuclei_Å": 3.84, "layer_strain_when_freed_percent": 0.0, "layer_spacing_in_the_crystal_Å": 7.38, "shortest_contact_between_layers_Å": 4.12}, "structure": {"free_layer": {"layer_group_in_its_standard_setting": "p3m1", "cell": {"a": 3.607, "b": 3.607, "gamma": 120.0}, "columns": ["element", "x", "y", "height_Å"], "atoms": [["Ti", 0.3333, 0.6667, -0.065], ["H", 0.6667, 0.3333, -0.051], ["Te", 0.0, 0.0, -1.92], ["I", 0.0, 0.0, 1.92]], "relaxed_in": "r²SCAN+rVV10"}, "bulk_crystal": {"cell": {"a": 3.607, "c": 22.152}, "sites": [["Ti", "3a", 0, 0, 0], ["H", "3a", 0, 0, 0.3336], ["Te", "3a", 0, 0, 0.5829], ["I", "3a", 0, 0, 0.7557]], "relaxed_in": "r²SCAN+rVV10", "starting_structure": "a calculated one from the Alexandria database"}}, "ground_state": {"method": "r²SCAN+rVV10", "program": "dft", "energy_above_hull_meV_per_atom": 34, "magnetic_order": "none"}, "notes_on_the_results": {"notes": ["Where the edges lie is less sure than the gap, since other valleys may come close.", "The layer's gap in HSE06 isn't given, since that is set up only for a layer with a gap of its own whose two faces' vacuum levels differ by under 0.5 eV.", "In the DFT code's r²SCAN+rVV10, with no dipole correction, the layer's gap is 1.25 eV with spin–orbit coupling and 1.41 eV without. Without the dipole correction, the field of the layer's images can move both these results, so neither can be set against the 1.40 eV that it has with that correction.", "The gap with spin–orbit coupling isn't given as a value, since its run lacks a dipole correction."]}, "run_times": {"this_property": ["r²SCAN+rVV10 single point, 7 runs (4 atoms): from 6 s to 15 s (both of those: 196 k-points) on 4 vCPUs (Intel Xeon), summing to 67 s.", "r²SCAN+rVV10 relaxation in a fixed cell, 3 runs (4 atoms): from 8 s (49 k-points, cell with vacuum, 4 steps) to 14 s (49 k-points, cell with vacuum, 5 steps) on 4 vCPUs (Intel Xeon), summing to 34 s.", "r²SCAN+rVV10 single point with band energies, 6 runs (4 atoms, 49 k-points, cell with vacuum): from 10 s (bands at 27 k-points) to 16 s (bands at 40 k-points) on 4 vCPUs (Intel Xeon), summing to 70 s.", "r²SCAN+rVV10+SOC single point with band energies (4 atoms, 36 k-points, bands at 11 k-points, cell with vacuum): 19 s on 4 vCPUs (Intel Xeon).", "r²SCAN+rVV10+SOC single point with band energies (4 atoms, 36 k-points, with a search for the band edges over many further k-points, cell with vacuum): 12 s on 16 vCPUs (Intel Xeon).", "Together these used 16 vCPU-minutes."]}}